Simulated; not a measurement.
{"formula": "Pb3Sn2GeTe6", "space_group": "C2/m", "property": "orbital make-up of the electronic states", "method": {"name": "r²SCAN+rVV10, with Löwdin's projections of the states", "program": "our DFT code", "known_error": "In our tests on 61 crystals, our DFT code and VASP agreed within 0.05 eV on a centre and 1 point on a share nine times in ten, but another choice of orbitals often changes a share by 10 to 60% of itself, and typically moves a centre by 0.1 eV, or by 0.3 for an early metal's d and 0.7 for a metal's p."}, "notes": ["Our DFT code projects the states on free atoms' orbitals, made orthogonal by Löwdin's method, and our own script averages over energy, so counts and shares are approximate.", "A shell's centre is the mean energy of the middle 80% of its filled states, over all its element's atoms, and its marks are the means around their 10% and 90% points. Its count includes its share of the bonds, so a formally empty shell has one too.", "Energies are from the valence-band top, and states are counted down to −17 eV. A shell may have gaps between its marks, so its centre is a mean and needn't be a level. Weight in a distant band can pull a mark far out, and the centre too.", "The shares of the highest filled and the lowest empty state are means over any states that are degenerate with them. Those within 0.3 eV can differ, since a flatter band nearby can outweigh that state.", "The rest of the states lies in shells that aren't named, such as most elements' outer s, or in no orbital, as between the atoms.", "These states are calculated without spin–orbit coupling, which would split Pb 6p, Sn 5p and Te 5p, and could mix or swap the make-up of the band edges.", "The remaining notes are on the crystal's structure and ground state.", "Without spin–orbit coupling, the gap in r²SCAN+rVV10 of a compound of Pb, Bi or Po can be far wider than the real one, as it is in PbTe and Bi₂Te₃.", "With spin–orbit coupling a gap in r²SCAN+rVV10 is usually too narrow, so it needn't be nearer the real one than the gap without."], "values": {"filled_shells": {"Pb 6s": {"electrons_per_atom": 1.9, "centre_eV": -8.11, "lower_mark_eV": -10.5, "upper_mark_eV": -2.8}, "Pb 6p": {"electrons_per_atom": 1.8, "centre_eV": null, "lower_mark_eV": null, "upper_mark_eV": -1.3}, "Sn 5s": {"electrons_per_atom": 1.9, "centre_eV": -6.21, "lower_mark_eV": -9.6, "upper_mark_eV": -0.8}, "Sn 5p": {"electrons_per_atom": 1.9, "centre_eV": null, "lower_mark_eV": null, "upper_mark_eV": -1.7}, "Ge 4s": {"electrons_per_atom": 1.9, "centre_eV": -7.54, "lower_mark_eV": -10.7, "upper_mark_eV": -1.5}, "Ge 4p": {"electrons_per_atom": 2.1, "centre_eV": null, "lower_mark_eV": null, "upper_mark_eV": -1.8}, "Te 5s": {"electrons_per_atom": 1.8, "centre_eV": -11.32, "lower_mark_eV": -12.3, "upper_mark_eV": -7.6}, "Te 5p": {"electrons_per_atom": 4.3, "centre_eV": -2.73, "lower_mark_eV": -6.2, "upper_mark_eV": -1.0}}, "shares_within_0.3_eV_of_the_valence_band_top_percent": {"Te 5p": 60, "Sn 5s": 18, "Pb 6s": 7, "Pb 6p": 7, "Sn 5p": 3, "Te 5s": 2, "Ge 4p": 1, "Ge 4s": 1, "the rest": 2}, "shares_within_0.3_eV_of_the_conduction_band_bottom_percent": {"Pb 6p": 41, "Ge 4p": 20, "Sn 5p": 17, "Te 5s": 13, "Te 5p": 5, "the rest": 4}, "shares_of_the_highest_filled_state_percent": {"Te 5p": 63, "Sn 5s": 20, "Pb 6s": 10, "Ge 4s": 1, "Sn 5p": 1, "Pb 6p": 1, "the rest": 3}, "shares_of_the_lowest_empty_state_percent": {"Pb 6p": 42, "Te 5s": 21, "Sn 5p": 17, "Ge 4p": 15, "Te 5p": 1, "the rest": 4}}, "structure": {"cell": {"a": 19.592, "b": 4.482, "c": 8.999, "beta": 103.54}, "sites": [["Pb", "2a", 0, 0, 0], ["Pb", "4i", 0.332, 0, 0.6656], ["Sn", "4i", 0.3352, 0, 0.169], ["Ge", "2c", 0, 0, 0.5], ["Te", "4i", 0.1589, 0, 0.5854], ["Te", "4i", 0.1683, 0, 0.0796], ["Te", "4i", 0.4998, 0, 0.2671]], "relaxed_in": "r²SCAN+rVV10", "starting_structure": "a calculated one from the Alexandria database"}, "ground_state": {"method": "r²SCAN+rVV10", "program": "our DFT code", "energy_above_hull_meV_per_atom": 25, "magnetic_order": "none"}, "notes_on_the_results": {"notes": ["Part of Pb 6p lies far down, among the s bands, which pull its lower mark down to −10.7 eV, and can pull its centre too, which comes out at −3.74 eV, so neither is given as a value.", "Part of Sn 5p lies far down, among the s bands, which pull its lower mark down to −11.0 eV, and can pull its centre too, which comes out at −4.03 eV, so neither is given as a value.", "Part of Ge 4p lies far down, among the s bands, which pull its lower mark down to −10.0 eV, and can pull its centre too, which comes out at −3.83 eV, so neither is given as a value."]}, "run_times": {"this_property": ["Our DFT code, r²SCAN+rVV10 single point with density of states (12 atoms, 196 k-points, 1,183-point k-mesh for the density of states): 2.7 min on 16 vCPUs (Intel Xeon)."]}}